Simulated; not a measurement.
{"formula": "MgNi2O4", "space_group": "Cm", "property": "refractive index and optical absorption", "method": {"name": "r²SCAN+U by independent particles, moved to HSE06's gap, without excitons, local fields, phonons or spin–orbit coupling", "program": "dft", "known_error": "We have no test on magnets, and in our tests on 54 other crystals with direct gaps over 1.2 eV, it missed the refractive index measured below the gap by 3% on average."}, "notes": ["HSE06 can hold up moments and open a false gap in a compound that is really a metal, as many with one d electron or a mixed valence are.", "The onsets share the error of HSE06's gap. In our tests on 44 magnetic insulators of 3d metals, HSE06 missed the measured gap, mostly an edge of absorption, by 0.7 eV on average, and was usually too wide.", "Coordinates of k are in the reciprocal axes of the conventional cell.", "The remaining notes are on the crystal's structure and ground state.", "In our tests on oxides of divalent Mn or Ni, the gap in r²SCAN with a U was mostly too narrow, by up to 1.8 eV.", "r²SCAN+U can choose the wrong magnetic order, or give one to a crystal that really has none.", "With a U, an order of the d orbitals can distort a crystal far more than it really does."], "caution": "Some of these results are doubtful; see the notes after them.", "structure": {"cell": {"a": 10.057, "b": 5.781, "c": 5.823, "beta": 125.26}, "sites": [["Mg", "2a", 0, 0, 0], ["Mg", "2a", 0.3778, 0, 0.1528], ["Ni", "2a", 0.0017, 0, 0.4996], ["Ni", "2a", 0.6225, 0, 0.8559], ["Ni", "4b", 0.2493, 0.249, 0.5002], ["O", "2a", 0.2309, 0, 0.7374], ["O", "2a", 0.2434, 0, 0.2898], ["O", "2a", 0.7547, 0, 0.7121], ["O", "2a", 0.7732, 0, 0.2621], ["O", "4b", 0.0182, 0.226, 0.2845], ["O", "4b", 0.4826, 0.2719, 0.7119]], "relaxed_in": "r²SCAN+U (U = 2.4 eV on Ni)", "starting_structure": "a calculated one from the Alexandria database"}, "values": {"refractive_index_at_long_wavelengths": 2.63, "electronic_permittivity": 6.9, "refractive_index_at_589_nm": 3.12, "refractive_index_at_589_nm_by_polarisation": {"at 8° from c": 2.92, "along b": 3.02, "nearly perpendicular to the bc plane": 3.42}, "birefringence_at_long_wavelengths": 0.235, "birefringence_at_589_nm": 0.501, "abbe_number": null, "onset_of_direct_absorption_at_1_per_μm_eV": 1.78, "onset_above_band_gap_eV": 0.58, "onset_of_direct_absorption_at_10_per_μm_eV": 1.91, "direct_absorption_at_589_nm_per_μm": 16, "efficiency_of_an_ideal_solar_cell_0.5_μm_thick_by_direct_absorption_percent": 16.3}, "ground_state": {"method": "r²SCAN+U", "program": "dft", "energy_above_hull_meV_per_atom": 54, "magnetic_order": "ferrimagnetic"}, "notes_on_the_results": {"notes": ["Every transition is moved up by 0.99 eV, which makes the least direct gap 1.78 eV, as in HSE06. The band gap in HSE06 is 1.20 eV, and without phonons nothing is absorbed between the two.", "The transition across r²SCAN+U's least direct gap, at the zone-boundary point k = (0, 0, 0.5), is forbidden or nearly so: its Kane energy 2|p|²/m is under 0.01 eV. No transition at that point up to 3.0 eV higher has a mean Kane energy of 1 eV.", "The polarisations' onsets lie close together: their spread, from where one reaches 1 per μm to where all do, is 0.03 eV.", "Up to 9 eV, the mean ε₂, smoothed by 0.1 eV, has a peak of 7.1 at 3.3 eV.", "Light of 589 nm lies above the direct gap, so the index there is the real part of a complex one, which we haven't tested and which can change fast with the wavelength. The mean index doesn't rise from 656 nm to 486, where it is 3.44 and 2.97, so it has no Abbe number.", "Sunlight (AM1.5G) offers 40.0 mA/cm² above the band gap of 1.20 eV, of which a film 500 nm thick on a mirror, with no reflection at its front, absorbs 20.0 by direct transitions. With only the radiative loss of a perfect absorber with that gap, a film's efficiency would be 16.3%. With so indirect a gap a real film also absorbs with a phonon's help, as silicon does, and could be far more efficient. That is as uncertain as the absorption near the edge.", "The shift exceeds the gap that it corrects, so the strength of the absorption near the edge is uncertain. Where that absorption is strong, the index is uncertain too, even at long wavelengths. In a magnet one shift for all transitions is crude, and those within an ion's own shell, which colour many such crystals, are missing.", "The remaining notes are on the crystal's structure and ground state.", "The crystal's relaxation began in space group R3m with 14 atoms in the primitive cell, and didn't keep that symmetry.", "Another structure of this formula, one from our own calculations in space group Imma, lies 50 meV per atom below the crystal."]}, "run_times": {"this_property": ["HSE06 single point with band energies (14 atoms, 48 k-points, bands at 3 k-points, spin-polarised): 45 s on 16 vCPUs (AMD EPYC).", "r²SCAN+U single point with independent-particle optics (14 atoms, 320 k-points, 80-point k-mesh for the optics, 125 bands, k·p interpolation between the k-points, spin-polarised): 55 s on 16 vCPUs (AMD EPYC).", "r²SCAN+U single point with independent-particle optics (14 atoms, 320 k-points, 1 k-point for the optics, 38 empty bands, spin-polarised): 96 s on 16 vCPUs (AMD EPYC).", "Together these used 52 vCPU-minutes."]}}